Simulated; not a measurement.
{"formula": "AgCuHgSnS4", "space_group": "I-4", "property": "electric field gradients and quadrupole couplings", "method": {"name": "r²SCAN", "program": "dft", "known_error": "These runs use's own PAW data, which differ from the ground state's."}, "notes": ["The gradients are for atoms at rest. Vzz is the tensor's principal value of largest size. A coupling is the size of eQVzz/h, for the isotope's tabulated quadrupole moment Q (Stone, IAEA, INDC(NDS)-0833, 2021).", "Spin–orbit coupling is left out, which can move the gradients at and beside Hg and Sn. In our tests it moved some heavy elements' by next to nothing, and Bi's in Bi₂Se₃ by over half.", "We haven't compared a gradient at Hg with measurement, so the known error doesn't cover it.", "The remaining notes are on the crystal's structure and ground state.", "r²SCAN puts Cu's and Ag's filled d levels too high, so such a compound's gap is typically 0.6 to 1.1 eV too narrow, and can close."], "caution": "Some of these results are doubtful; see the notes after them.", "values": {"sites": {"Ag": {"Vzz_1e21_V_per_m2": 1.33, "asymmetry": 0.0}, "Cu": {"Vzz_1e21_V_per_m2": -1.84, "asymmetry": 0.0, "isotope": "63Cu", "quadrupole_coupling_size_MHz": 9.78, "highest_NQR_line_MHz": 4.89}, "Hg": {"Vzz_1e21_V_per_m2": 8.18, "asymmetry": 0.0, "Vzz_axis": "along c", "isotope": "201Hg", "quadrupole_coupling_size_MHz": 76.5, "highest_NQR_line_MHz": 38.3}, "Sn": {"Vzz_1e21_V_per_m2": -0.37, "asymmetry": 0.0}, "S": {"Vzz_1e21_V_per_m2": 10.3, "asymmetry": 0.69, "isotope": "33S", "quadrupole_coupling_size_MHz": 17.2, "highest_NQR_line_MHz": 9.29}}}, "structure": {"cell": {"a": 5.741, "c": 11.132}, "sites": [["Ag", "2a", 0, 0, 0], ["Cu", "2b", 0, 0, 0.5], ["Hg", "2c", 0, 0.5, 0.25], ["Sn", "2d", 0, 0.5, 0.75], ["S", "8g", 0.2198, 0.2427, 0.6176]], "relaxed_in": "r²SCAN", "starting_structure": "a calculated one from the Open Quantum Materials Database"}, "ground_state": {"method": "r²SCAN", "program": "dft", "energy_above_hull_meV_per_atom": 2, "magnetic_order": "none"}, "notes_on_the_results": {"notes": ["At Ag, Cu, Sn and S, a coarser mesh of k-points may change the gradient by up to a quarter, or by 0.04 × 10²¹ V/m² where it is small."]}, "run_times": {"this_property": ["r²SCAN single point with electric field gradients (8 atoms, 2,304 k-points): 3.0 min on 4 vCPUs (Intel Xeon).", "r²SCAN single point with electric field gradients on a coarser k-mesh as a check (8 atoms, 1,024 k-points): 35 s on 4 vCPUs (Intel Xeon).", "Together these used 14 vCPU-minutes."]}}